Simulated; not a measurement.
{"formula": "RbTlNbBr6", "space_group": "C2/c", "property": "band gap", "method": {"name": "HSE06, without phonons or spin–orbit coupling", "program": "dft", "known_error": "In our one test on a magnet of a 4d or 5d metal HSE06's gap was about 2 eV wider than the measured one, and in 44 magnetic insulators of 3d metals it missed by 0.7 eV on average."}, "notes": ["The least direct gap is taken within one spin.", "Spin–orbit coupling, which is left out, may narrow this gap.", "In our tests on 202 insulators with thallium, it took 0.15 eV off the gap in the median, and up to 1.0.", "HSE06's band edges were sought on its k-mesh, at points where the ground state's bands lie at or near their edges, and where its own levels pointed to a narrower gap. So a place that symmetry doesn't fix is usually taken from those bands, and is only rough.", "An atomic sphere holds only a third to three quarters of a 4d or 5d ion's spin.", "Coordinates of k are in the reciprocal axes of the conventional cell.", "The remaining notes are on the crystal's structure and ground state.", "r²SCAN+rVV10 can choose the wrong magnetic order, or give one to a crystal that really has none."], "structure": {"cell": {"a": 7.789, "b": 13.836, "c": 12.344, "beta": 90.27}, "sites": [["Rb", "4a", 0, 0, 0], ["Tl", "4e", 0, 0.3382, 0.25], ["Nb", "4e", 0, 0.6694, 0.25], ["Br", "8f", 0.1256, 0.4625, 0.6269], ["Br", "8f", 0.1344, 0.2012, 0.6265], ["Br", "8f", 0.2227, 0.1723, 0.1322]], "relaxed_in": "r²SCAN+rVV10", "starting_structure": "a calculated one from the Alexandria database"}, "values": {"band_gap_eV": 1.34, "gap_type": "indirect", "valence_top_at": "zone-boundary point k = (0.5, 0.5, −0.5)", "conduction_bottom_at": "Γ", "least_direct_gap_eV": 1.45, "least_direct_gap_at": "near k = (0.43, 0.5, −0.5)", "band_gap_with_spin_orbit_eV": null, "sizes_of_the_largest_moments_within_atomic_spheres_μB": {"Nb": 0.7}}, "ground_state": {"method": "r²SCAN+rVV10", "program": "dft", "energy_above_hull_meV_per_atom": 83, "band_gap_eV": 0.34, "band_gap_with_spin_orbit_eV": 0.33, "magnetic_order": "ferromagnetic"}, "notes_on_the_results": {"notes": ["Both edges belong to the majority spin.", "HSE06 with spin–orbit coupling isn't set up here for magnets. The change that the coupling makes in r²SCAN+rVV10 would leave a gap of 1.33 eV, but what it does to this partly filled shell there needn't hold in HSE06.", "The remaining notes are on the crystal's structure and ground state.", "The crystal's relaxation began in space group P-31c with 18 atoms in the primitive cell, and didn't keep that symmetry."]}, "run_times": {"this_property": ["HSE06 single point with band energies (18 atoms, 12 k-points, bands at 6 k-points, spin-polarised): 92 s on 32 vCPUs (Intel Xeon)."]}}